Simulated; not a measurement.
{"formula": "EuB2C2", "space_group": "I4/mcm", "property": "magnetic ground state among collinear orders", "method": {"name": "r²SCAN", "program": "dft", "known_error": "On compounds whose moments are Eu's in our tests, it told rightly whether a magnet has a net moment or is an antiferromagnet in 40 of 65, gave a net moment to 25 of the 51 antiferromagnets, and gave moments to all 6 that have no magnetic order. Its competing phases and elements may have used any of our builds. Put on one zero, their energies agreed within 0.13 meV per atom in nine of ten, but about one magnetic run in fifty ended in another state."}, "notes": ["The moments are spins alone, and a site's is that within a sphere whose radius is about 0.4 of its atom's shortest bond.", "r²SCAN puts Eu's filled 4f levels too high, which narrows the gap of a compound of divalent Eu or closes it, and its volume can be 5% too small. It also binds trivalent Eu too weakly, by about 0.6 eV for each Eu atom beyond its usual error, in our test against measurement.", "r²SCAN can choose the wrong magnetic order in a metal."], "caution": "Some of these results are doubtful; see the notes after them.", "structure": {"cell": {"a": 5.375, "c": 7.706}, "sites": [["Eu", "4a", 0, 0, 0.25], ["B", "8h", 0.1385, 0.6385, 0], ["C", "8h", 0.3399, 0.8399, 0]], "relaxed_in": "r²SCAN", "starting_structure": "a calculated one from the Open Quantum Materials Database"}, "values": {"magnetic_order": "antiferromagnetic", "kind_of_order_is_decided_in_this_method": true, "net_moment_μB_per_formula_unit": 0.0, "site_moments_μB": {"Eu": [6.61, -6.61]}, "list_of_orders": [{"order": "the ground state's order (spins opposed in all of the Eu–Eu pairs at 3.80 Å and none at 3.86 Å)", "energy_meV_per_magnetic_atom": -21}, {"order": "spins opposed in none of the Eu–Eu pairs at 3.80 Å and all at 3.86 Å", "energy_meV_per_magnetic_atom": -17.6}, {"order": "spins opposed in half of the Eu–Eu pairs at 3.80 Å and all at 3.86 Å", "energy_meV_per_magnetic_atom": -15.5}, {"order": "spins opposed in half of the Eu–Eu pairs at 3.80 Å and half at 3.86 Å", "energy_meV_per_magnetic_atom": -12.3}, {"order": "parallel spins", "energy_meV_per_magnetic_atom": 0}]}, "ground_state": {"method": "r²SCAN", "program": "dft", "energy_above_hull_meV_per_atom": 0}, "notes_on_the_results": {"notes": ["By their coarse meshes of k-points, the list's energies can be several meV off.", "Spins are opposed in all of the Eu–Eu pairs at 3.80 Å and in none at 3.85 Å. The spins form alternating (100) layers, 2.7 Å apart.", "This is the lowest state found from seven collinear starts. The list's distances and energies, per Eu, are from rougher runs with fewer k-points, on the structure relaxed from parallel spins. With the two compared states relaxed and with the full k-points, this state lies 22 meV per Eu below parallel spins. The list leaves out further states, from −10.6 up."]}}